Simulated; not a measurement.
{"formula": "Hf3GeO8", "space_group": "I-42m", "property": "point defect", "of": {"defect": "Al on Ge's site"}, "method": {"name": "HSE06 supercell at one k-point, with the atoms held where r²SCAN left them after a search in PBEsol, and corrected for its size", "program": "VASP 6.6.1, with our DFT code for the band gap and the permittivities, and pydefect 0.10.1 for the correction", "known_error": "Only two deep acceptors' levels were checked, which were 0.06 and 0.13 eV deeper than measured; it binds localised holes less deeply than our study in r²SCAN, by up to 2 eV in the widest gaps."}, "notes": ["Charges from +3 to −1 were calculated, in a supercell of 60 atoms whose images lie 9.5 Å apart. There, at one mean-value k-point, away from Γ, VASP relaxed 14 defect structures with PBEsol, and then, with r²SCAN, the best at each charge that the defect held. A relaxation stops, often at its first step in the second functional, once it is predicted to gain under 4 meV more in the first or 8 meV in the second, and that gain is counted. One that runs out of steps may have up to 50 meV left. The size correction (after Kumagai and Oba) uses a static permittivity of 15 to 26 by axis.", "The remaining notes are on the crystal's structure and ground state.", "The gap in r²SCAN is typically 20 to 30% too narrow, by our tests."], "caution": "Some of these results are doubtful; see the notes after them.", "structure": {"cell": {"a": 4.984, "c": 10.442}, "sites": [["Hf", "2a", 0, 0, 0], ["Hf", "4d", 0, 0.5, 0.25], ["Ge", "2b", 0, 0, 0.5], ["O", "8i", 0.1966, 0.1966, 0.1599], ["O", "8i", 0.2148, 0.2148, 0.4113]], "relaxed_in": "r²SCAN", "starting_structure": "a calculated one from the Materials Project"}, "values": {"host_band_gap_eV": 6.38, "stable_charges": [3, 1, -1], "transition_levels": [{"charges": "+3/+1", "above_valence_band_eV": 0.69, "below_conduction_band_eV": 5.7}, {"charges": "+1/-1", "above_valence_band_eV": 0.96, "below_conduction_band_eV": 5.42}]}, "ground_state": {"method": "r²SCAN", "program": "our DFT code", "energy_above_hull_meV_per_atom": 12, "magnetic_order": "none"}, "notes_on_the_results": {"notes": ["VASP then ran HSE06 on five of the defect's structures and on the perfect cell, with the atoms held. Those are the states that were stable in r²SCAN or might become so, and the hybrid hasn't tested any other charge. The valence-band top is the perfect cell's highest level, moved by r²SCAN's step from its k-point to the true top, and the gap of 6.4 eV is HSE06's by our DFT code. These values leave out spin–orbit coupling, which narrows the ground state's gap by 0.04 eV.", "As the Fermi level rises through the gap, the defect's charge goes from +3 to +1, then −1. (+3/+1) lies 0.69 eV above the valence-band top and 5.70 eV below the conduction-band bottom. It takes more than one electron at once (negative U), and there the charge +2 lies 0.19 eV higher. (+1/−1) lies 0.96 eV above the valence-band top and 5.42 eV below the conduction-band bottom. It takes more than one electron at once (negative U), and there the charge 0 lies 0.34 eV higher.", "Counting from the valence-band top, the study from r²SCAN's energies, in the same gap, has (+3/+2) at 0.52 eV; (+2/+1) at 0.69 eV; (+1/0) unsettled at 0.75 eV; (0/−1) at 0.89 eV. That study's energy at a charge of 0 isn't plain r²SCAN's, whose self-interaction tends to spread a carrier. The trapped hole's energy is taken from its orbital, as calculated in the same structure without that carrier.", "At a charge of −1, it has 4 O at 1.80 Å, where Ge had 4 O at 1.77 Å. At a charge of +1, it has 5 O at 1.78 to 2.06 Å, where Ge had 4 O at 1.77 Å, and lies 0.5 Å off the site, and one O atom has moved 1.0 Å off its site. At a charge of +3, it has 5 O at 1.73 to 2.06 Å, where Ge had 4 O at 1.77 Å, and lies 0.7 Å off the site, and one O atom has moved 1.3 Å off its site.", "At a charge of +3, HSE06 leaves a force of 1.5 eV/Å, net of any in the perfect cell, on an atom, so that state might gain up to some tenths of an eV by relaxing. With self-interaction taken out, the study in r²SCAN traps a hole 0.89 eV from the valence-band top, at a charge of 0. Methods can differ by half an eV or more on such a carrier, even on one structure.", "This Al has no valence electron left to give once the defect's charge is −1, so at +1 and +3 the further holes are on the host's atoms, some of which may have formed a new bond. Only the nearest neighbours are listed, so longer bonds may be left out.", "In the study in r²SCAN, the last hole at a charge of +3 is bound hardly more deeply, if at all, than one that traps itself in the perfect crystal, which gains 0.49 eV with its self-interaction avoided. So it may belong or pass to the host, and that charge may not be stable. HSE06 often makes so wide a gap too narrow, by a few tenths of an eV or, in the widest, by over 2 eV, so levels may lie further from one edge or both than is given, and one just inside the true gap may be missed."]}, "run_times": {"this_property": ["Our DFT code, HSE06 single point with band energies (12 atoms, 75 k-points, bands at 6 k-points): 70 s on 16 vCPUs (AMD EPYC).", "Our DFT code, r²SCAN single point with band energies (12 atoms, 147 k-points, bands at 4 k-points): 12 s on 4 vCPUs (Intel Xeon Platinum 8259CL).", "Our DFT code, r²SCAN DFPT Γ-point phonons, permittivity and Born charges with their ground state (12 atoms, 75 k-points, further k-points of its own for the field's response): 65 s on 4 vCPUs (Intel Xeon 6975P-C).", "pydefect, finite-size charge corrections, 23 runs: 1 to 4 s each on 4 vCPUs, summing to 60 s.", "Its runs, timed or not, include those on the perfect crystal, and the semilocal search for the defect's structures."]}}